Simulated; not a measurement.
{"formula": "Sc5As2S", "space_group": "Pnma", "property": "orbital make-up of the electronic states", "method": {"name": "r²SCAN, with Löwdin's projections of the states", "program": "our DFT code", "known_error": "In our tests on 61 crystals, our DFT code and VASP agreed within 0.05 eV on a centre and 1 point on a share nine times in ten, but another choice of orbitals often changes a share by 10 to 60% of itself, and typically moves a centre by 0.1 eV, or by 0.3 for an early metal's d and 0.7 for a metal's p."}, "notes": ["Our DFT code projects the states on free atoms' orbitals, made orthogonal by Löwdin's method, and our own script averages over energy, so counts and shares are approximate.", "A shell's centre is the mean energy of the middle 80% of its filled states, over all its element's atoms, and its marks are the means around their 10% and 90% points. Its count includes its share of the bonds, so a formally empty shell has one too.", "Energies are from the Fermi level, and states are counted down to −17 eV. A shell may have gaps between its marks, so its centre is a mean and needn't be a level. Weight in a distant band can pull a mark far out, and the centre too.", "Densities of states are of both spins, and are converged to about 5%, except beside narrow peaks and in dips. Those at the Fermi level are averaged over about 0.1 eV, so beside a steep edge they take in its tail.", "The rest of the states lies in shells that aren't named, such as most elements' outer s, or in no orbital, as between the atoms. Most metals' empty p shells aren't projected on, so their neighbours' counts and shares take in part of that weight.", "The d shell of Sc is wide enough to take in part of the neighbours' states, so its weight in the filled states and at the Fermi level can be too high."], "values": {"filled_shells": {"Sc 3d": {"electrons_per_atom": 2.0, "centre_eV": -1.99, "lower_mark_eV": -6.9, "upper_mark_eV": -0.2}, "As 4s": {"electrons_per_atom": 1.6, "centre_eV": -11.72, "lower_mark_eV": -12.2, "upper_mark_eV": -10.8}, "As 4p": {"electrons_per_atom": 4.1, "centre_eV": -3.69, "lower_mark_eV": -5.1, "upper_mark_eV": -2.7}, "S 3p": {"electrons_per_atom": 4.6, "centre_eV": -5.81, "lower_mark_eV": -6.4, "upper_mark_eV": -4.3}}, "states_at_the_fermi_level_per_eV_per_atom": 0.62, "mean_states_per_eV_per_atom_in_ranges_from_the_fermi_level": {"−1.5 to 0 eV": 0.58, "−0.3 to 0 eV": 0.57, "0 to 0.3 eV": 0.7, "0 to 1.5 eV": 0.76}, "shares_at_the_fermi_level_percent": {"Sc 3d": 88, "As 4p": 2, "S 3p": 1, "the rest": 9}, "states_at_the_fermi_level_per_eV_per_atom_of_its_element": {"Sc 3d": 0.87, "As 4s": 0.006, "As 4p": 0.055, "S 3p": 0.046}}, "structure": {"cell": {"a": 10.718, "b": 7.924, "c": 7.133}, "sites": [["Sc", "4c", 0.0006, 0.25, 0.0302], ["Sc", "4c", 0.212, 0.25, 0.3503], ["Sc", "4c", 0.2962, 0.25, 0.8621], ["Sc", "8d", 0.0688, 0.0472, 0.6899], ["As", "8d", 0.1725, 0.5077, 0.0719], ["S", "4c", 0.4878, 0.25, 0.0693]], "relaxed_in": "r²SCAN", "starting_structure": "a calculated one from the Alexandria database"}, "ground_state": {"method": "r²SCAN", "program": "our DFT code", "energy_above_hull_meV_per_atom": 8, "magnetic_order": "none"}, "notes_on_the_results": {"notes": ["Within 1.5 eV of the Fermi level the density of states, per eV and atom and averaged over about 0.1 eV, is highest (1.11) at −0.85 eV. It stays above half of that from −1.03 to −0.23 eV. Unaveraged, it is under 0.002, as in a gap or a very light band, from about −1.98 to −1.38 eV."]}, "run_times": {"this_property": ["Our DFT code, r²SCAN single point with density of states (32 atoms, 100 k-points, 486-point k-mesh for the density of states): 2.5 min on 16 vCPUs (AMD EPYC)."]}}